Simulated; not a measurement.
{"formula": "Y2MnPt3Ga4", "space_group": "P-4m2", "property": "Bader charges", "method": {"name": "r²SCAN, with Bader's analysis of the density", "program": "our DFT code", "known_error": "In our tests on over 100 crystals, our DFT code's and VASP's mean charges of an element differed by 0.01 e in the median, and by about 0.3 e at most, in perchlorates, where our DFT code's match a calculation with all the electrons."}, "notes": ["Sites are numbered by element in the order of the structure's list, and are given only where an element's atoms differ by 0.05 e or more.", "A Bader charge is not an oxidation state: in a salt it's usually smaller, and in an alloy it also counts how the atoms share the space.", "Our own script averages the atoms' charges, and gives any maximum of the density on a bond between two like atoms of a non-metal or metalloid to those atoms.", "Electrons between the atoms, as in an electride, count as an atom's unless the density has a maximum there.", "The values leave out spin–orbit coupling.", "The remaining notes are on the crystal's structure and ground state.", "r²SCAN can give a metal moments that are too large, or that the real one lacks, and can choose the wrong order."], "structure": {"cell": {"a": 4.083, "c": 10.992}, "sites": [["Y", "2g", 0, 0.5, 0.2518], ["Mn", "1a", 0, 0, 0], ["Pt", "1b", 0.5, 0.5, 0], ["Pt", "2g", 0, 0.5, 0.6369], ["Ga", "1c", 0.5, 0.5, 0.5], ["Ga", "1d", 0, 0, 0.5], ["Ga", "2g", 0, 0.5, 0.8607]], "relaxed_in": "r²SCAN", "starting_structure": "a calculated one from the Alexandria database"}, "values": {"mean_charges_e": {"Y": 1.82, "Mn": 0.52, "Pt": -1.63, "Ga": 0.18}, "charges_of_unlike_sites_e": {"Pt1": -1.48, "Pt2": -1.7, "Ga1": 0.49, "Ga2": 0.5, "Ga3": -0.13}, "mean_basin_volumes_Å3": {"Y": 15.6, "Mn": 14.0, "Pt": 25.6, "Ga": 15.3}}, "ground_state": {"method": "r²SCAN", "program": "our DFT code", "energy_above_hull_meV_per_atom": 31, "magnetic_order": "antiferromagnetic"}, "run_times": {"this_property": ["Our DFT code, r²SCAN single point with Bader charges (20 atoms, 270 k-points, spin-polarised): 86 s on 16 vCPUs (AMD EPYC)."]}}